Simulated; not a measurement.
{"formula": "C17H10F6N2NiOS2", "space_group": "P-1", "property": "relaxed structure and formation energy", "method": {"name": "r²SCAN+rVV10", "program": "dft", "known_error": "On molecular and organic crystals with hydrogen in our tests, none with a Hubbard U, it put 14 formation energies 0.1 eV per atom below their measured enthalpies, and made volumes 5% too small, on average. Its competing phases and elements may have used any of our builds. Put on one zero, their energies agreed within 0.13 meV per atom in nine of ten, but about one magnetic run in fifty ended in another state."}, "notes": ["The hull is built from a list of measured and predicted phases of these elements, in the same method. Most of those were relaxed by a learned potential and then loosely by DFT, which in a few left the potential's cell as it was.", "In our tests the cohesive energies of 22 transition metals missed by 0.4 eV per atom on average, and a compound carries its elements' errors in proportion.", "The formation energy leaves out zero-point energy, which matters with so much hydrogen, and in our tests those of compounds rich in N–H bonds lay 0.06 to 0.19 eV per atom below their measured enthalpies.", "The cohesive energy is relative to free atoms, and not to free molecules.", "An organic compound can lie far above the hull and still keep, since its bonds change only over high barriers.", "The groups are judged by their atoms' distances, and leave out bonds to metals.", "A label such as N1 counts that element's sites, in the structure's order.", "Our list of phases has no other structure of this formula, so none was compared."], "caution": "Some of these results are doubtful; see the notes after them.", "values": {"formation_energy_eV_per_atom": -0.403, "energy_above_hull_meV_per_atom": 311, "cohesive_energy_eV_per_atom": 5.1, "band_gap_eV": 0.95, "gap_is_direct": true, "least_direct_gap_eV": 0.95, "density_g_per_cm3": 1.92, "volume_Å3_per_atom": 10.98, "magnetic_order": "none", "covalent_groups_of_non_metals_per_formula_unit": {"C13H10N2O": 1, "C4F6S2": 1}, "dimensions_of_bonding": 0, "is_polar": false, "nearest_neighbours_Å": {"N–H": 1.02, "H–C": 1.08, "C–O": 1.23, "N–C": 1.32, "C–F": 1.34, "C–C": 1.37, "C–S": 1.71, "N–Ni": 1.83}, "neighbours": {"N1 and N2": "1 H at 1.02 Å, 1 C at 1.32 Å and 1 Ni at 1.83 to 1.86 Å (C–N–Ni 115 to 116°)", "H1, H3, H4, H5, H7, H8, H9 and H10": "1 C at 1.08 Å", "H2": "1 N at 1.02 Å", "H6": "1 N at 1.02 Å, facing 1 O at 1.89 Å (N–H···O 171°)", "Ni": "2 N at 1.83 and 1.86 Å (84° apart) and 2 S at 2.08 and 2.09 Å [NiN₂S₂ square, angles 84 to 94°]", "C1, C2, C3, C4, C5, C9, C14 and C15": "1 H at 1.08 Å and 2 C at 1.37 to 1.44 Å (C–C–C 119 to 122°)", "C6 and C17": "3 C at 1.37 to 1.49 Å", "C7 and C8": "1 N at 1.32 Å and 2 C at 1.41 to 1.45 Å", "C10 and C12": "2 C at 1.37 to 1.51 Å (124 to 125° apart) and 1 S at 1.71 to 1.72 Å", "C11": "1 O at 1.23 Å and 2 C at 1.48 and 1.49 Å", "C13 and C16": "3 F at 1.34 to 1.35 Å and 1 C at 1.50 to 1.51 Å", "O": "1 C at 1.23 Å", "S1 and S2": "1 C at 1.71 to 1.72 Å and 1 Ni at 2.08 to 2.09 Å (C–S–Ni 104 to 105°)", "F1, F2, F3, F4, F5 and F6": "1 C at 1.34 to 1.35 Å"}, "lowest_mixture_of_other_formulas": [{"formula": "C", "share_of_atoms": 0.423}, {"formula": "NH4HF2", "space_group": "Pmna", "share_of_atoms": 0.41, "formation_energy_eV_per_atom": -1.183, "structure_is_from": "the Materials Project"}, {"formula": "NiF2", "space_group": "P4_2/mnm", "share_of_atoms": 0.077, "formation_energy_eV_per_atom": -2.276, "structure_is_from": "the Materials Project"}, {"formula": "S", "share_of_atoms": 0.051}, {"formula": "CO2", "space_group": "Pa-3", "share_of_atoms": 0.038, "formation_energy_eV_per_atom": -1.384, "structure_is_from": "the Materials Project"}], "energy_above_that_mixture_meV_per_atom": 311}, "structure": {"cell": {"a": 7.791, "b": 9.162, "c": 12.97, "alpha": 78.25, "beta": 78.52, "gamma": 72.73}, "sites": [["N", "2i", 0.0344, 0.2086, 0.4555], ["N", "2i", 0.155, 0.3422, 0.5602], ["H", "2i", -0.0064, 0.0498, 0.8739], ["H", "2i", -0.0215, 0.1534, 0.4159], ["H", "2i", 0.0727, 0.503, 0.8441], ["H", "2i", 0.1741, 0.3694, 0.0243], ["H", "2i", 0.2132, 0.0954, 0.0093], ["H", "2i", 0.1976, 0.3979, 0.6069], ["H", "2i", 0.2374, 0.9235, 0.7433], ["H", "2i", 0.2247, 0.1623, 0.2541], ["H", "2i", 0.4752, 0.4154, 0.4759], ["H", "2i", 0.4944, 0.7582, 0.8134], ["Ni", "2i", 0.0455, 0.7323, 0.4104], ["C", "2i", 0.0111, 0.9297, 0.8684], ["C", "2i", 0.0827, 0.306, 0.0744], ["C", "2i", 0.0552, 0.622, 0.8522], ["C", "2i", 0.1047, 0.1521, 0.066], ["C", "2i", 0.15, 0.8579, 0.7952], ["C", "2i", 0.1741, 0.7028, 0.7871], ["C", "2i", 0.186, 0.243, 0.4053], ["C", "2i", 0.2571, 0.3197, 0.4675], ["C", "2i", 0.2795, 0.2155, 0.3026], ["C", "2i", 0.2996, 0.713, 0.2025], ["C", "2i", 0.3172, 0.6223, 0.7083], ["C", "2i", 0.3743, 0.7866, 0.2566], ["C", "2i", 0.3753, 0.6722, 0.0928], ["C", "2i", 0.4205, 0.362, 0.4277], ["C", "2i", 0.4366, 0.2591, 0.2661], ["C", "2i", 0.4598, 0.1562, 0.7878], ["C", "2i", 0.489, 0.6695, 0.671], ["O", "2i", 0.294, 0.5169, 0.6718], ["S", "2i", 0.107, 0.6583, 0.2625], ["S", "2i", 0.27, 0.8226, 0.3821], ["F", "2i", 0.252, 0.637, 0.0502], ["F", "2i", 0.3281, 0.2569, 0.8417], ["F", "2i", 0.3869, 0.1289, 0.7105], ["F", "2i", 0.4274, 0.7885, 0.0243], ["F", "2i", 0.4781, 0.4517, 0.9062], ["F", "2i", 0.4975, 0.0218, 0.8563]], "relaxed_in": "r²SCAN+rVV10", "before_relaxation": {"source": "a measured one from the Crystallography Open Database", "space_group": "P-1", "cell": {"a": 8.197, "b": 9.462, "c": 12.866, "alpha": 77.24, "beta": 76.99, "gamma": 74.16}, "sites": [["N", "2i", 0.0457, 0.2172, 0.4535], ["N", "2i", 0.1511, 0.344, 0.5635], ["H", "2i", 0.0071, 0.0245, 0.8493], ["H", "2i", 0.0104, 0.1825, 0.4225], ["H", "2i", 0.0796, 0.5265, 0.8424], ["H", "2i", 0.1366, 0.3563, 0.0362], ["H", "2i", 0.173, 0.1081, 0.0326], ["H", "2i", 0.184, 0.3887, 0.5965], ["H", "2i", 0.2328, 0.909, 0.7306], ["H", "2i", 0.2518, 0.1805, 0.2595], ["H", "2i", 0.4604, 0.4057, 0.477], ["H", "2i", 0.4931, 0.7511, 0.7971], ["Ni", "2i", 0.0446, 0.7282, 0.4105], ["C", "2i", 0.0238, 0.9235, 0.8486], ["C", "2i", 0.0623, 0.3029, 0.084], ["C", "2i", 0.0676, 0.6266, 0.8442], ["C", "2i", 0.0843, 0.1549, 0.0817], ["C", "2i", 0.1583, 0.8546, 0.7769], ["C", "2i", 0.1824, 0.7047, 0.7736], ["C", "2i", 0.1929, 0.2504, 0.4064], ["C", "2i", 0.2562, 0.3226, 0.4721], ["C", "2i", 0.2914, 0.2247, 0.3037], ["C", "2i", 0.3099, 0.7157, 0.2029], ["C", "2i", 0.3209, 0.6257, 0.6976], ["C", "2i", 0.3714, 0.7879, 0.2598], ["C", "2i", 0.3894, 0.6792, 0.093], ["C", "2i", 0.418, 0.361, 0.4346], ["C", "2i", 0.4432, 0.2649, 0.2706], ["C", "2i", 0.4702, 0.1526, 0.7788], ["C", "2i", 0.4906, 0.6674, 0.662], ["O", "2i", 0.2989, 0.524, 0.6611], ["S", "2i", 0.1223, 0.6571, 0.2598], ["S", "2i", 0.2586, 0.8208, 0.3867], ["F", "2i", 0.2832, 0.6407, 0.0467], ["F", "2i", 0.3372, 0.246, 0.8269], ["F", "2i", 0.4156, 0.1216, 0.698], ["F", "2i", 0.4448, 0.7884, 0.0248], ["F", "2i", 0.4739, 0.4368, 0.9044], ["F", "2i", 0.4956, 0.0253, 0.8487]]}}, "measured": ["The calculation began from the structure of COD 4322032 (Inorganic Chemistry, 1999, doi:10.1021/ic981125w)."], "notes_on_the_results": {"notes": ["DFT reaches this structure both by itself and after a learned potential has taken the relaxation's first steps. No distortion of lower symmetry was looked for, except any that an order of spins or orbitals brings, so the crystal may be unstable against one.", "Its volume ends 7% smaller than in the measured structure from which it began. The calculation leaves out thermal and zero-point expansion.", "The strongest bonds, judged by their lengths, form separate NiC₁₇ON₂H₁₀S₂F₆ groups, and the shortest contact between those is H–O at 1.89 Å. Between atoms other than H it is F–F at 2.77 Å.", "The formation energy is relative to N₂ molecules, H₂ molecules, ferromagnetic fcc Ni, graphite, O₂ molecules, orthorhombic S₈ and F₂ molecules.", "No lower state came from starting with parallel spins.", "The band gap is direct, at the zone-boundary point k = (0.5, 0, 0.5). The valence bands are as high at the zone-boundary point k = (0.5, 0, 0), to within 0.01 eV. Here k is in the reciprocal axes of the conventional cell.", "In our tests on crystals of molecules, so narrow a gap in r²SCAN+rVV10 was typically 40 to 50% narrower than HSE06's."]}, "run_times": {"relaxation_and_ground_state": ["The learned potential PET-OMat, first guess at the structure, which DFT may not use (78 atoms): 52 s on 4 vCPUs (Intel Xeon).", "r²SCAN+rVV10 single point, 6 runs (78 atoms): from 6 s (18 k-points, light settings) to 66 s (64 k-points) on 16 vCPUs, summing to 4.0 min.", "r²SCAN+rVV10 relaxation, 5 runs (78 atoms): from 12 s (24 k-points, 2 steps) to 83 s (24 k-points, 15 steps) on 16 vCPUs, summing to 3.7 min.", "r²SCAN+rVV10 single point with band energies, 2 runs (78 atoms, 32 k-points): 23 s (bands at 55 k-points) and 39 s (bands at 115 k-points) on 16 vCPUs (AMD EPYC).", "Together these used 2.4 vCPU-hours."]}}